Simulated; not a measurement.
{"formula": "Ti5Sn2C3", "space_group": "R-3m", "property": "band gap", "method": {"name": "HSE06, without phonons or spin–orbit coupling", "program": "dft", "known_error": "In our tests HSE06 closed several narrow gaps, of up to 0.3 eV, and an optical one of 0.75 eV. A zero can also be false where the real crystal has a lower symmetry."}, "structure": {"cell": {"a": 3.149, "c": 48.572}, "sites": [["Ti", "3a", 0, 0, 0], ["Ti", "6c", 0, 0, 0.1895], ["Ti", "6c", 0, 0, 0.2855], ["Sn", "6c", 0, 0, 0.0957], ["C", "3b", 0, 0, 0.5], ["C", "6c", 0, 0, 0.3596]], "relaxed_in": "r²SCAN", "starting_structure": "a calculated one, made by putting other elements into a structure from the Materials Project or the Crystallography Open Database and relaxing it with the learned potential PET-OMat"}, "values": {"band_gap_eV": 0.0, "band_gap_with_spin_orbit_eV": null}, "ground_state": {"method": "r²SCAN", "program": "dft", "energy_above_hull_meV_per_atom": 0, "band_gap_eV": 0.0, "band_gap_with_spin_orbit_eV": 0.0, "magnetic_order": "none"}, "notes_on_the_results": {"notes": ["HSE06 with spin–orbit coupling wasn't run, since so plain a metal would have no gap with it either."]}, "run_times": {"this_property": ["HSE06 single point with band energies (10 atoms, 169 k-points, bands at 7 k-points): 28 s on 16 vCPUs (AMD EPYC)."]}}